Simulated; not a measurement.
{"formula": "CuFeCrO4", "space_group": "P4_122", "property": "electric field gradients and quadrupole couplings", "method": {"name": "r²SCAN+U (U = 3 eV on Cu, 2.5 eV on Fe and 1 eV on Cr)", "program": "dft", "known_error": "In our tests on 74 crystals, none a known magnet or with a U, 83 quadrupole couplings lay typically 10% from the measured ones, but small ones can be far off, and in four salts with nearly degenerate d orbitals Fe's Mössbauer splittings were mostly 1.6 to 3 times too large."}, "notes": ["The gradients are for atoms at rest. Vzz is the tensor's principal value of largest size. A coupling is the size of eQVzz/h, for the isotope's tabulated quadrupole moment Q (Stone, IAEA, INDC(NDS)-0833, 2021). A site's number counts its element's sites in the structure's order.", "The remaining notes are on the crystal's structure and ground state.", "A non-collinear magnetic order, of which none was calculated, may be lower.", "In our tests on ten oxides and oxychlorides of divalent Cu, the gap in r²SCAN with a U missed measured ones by 0.4 eV on average, and was from 1.0 too narrow to 0.4 too wide.", "r²SCAN+U can choose the wrong magnetic order, or give one to a crystal that really has none.", "Where Cu is beyond divalent, the gap and the moments can be false: r²SCAN with a U gave both to LaCuO₃, whose films are paramagnetic metals (Wang et al., arXiv:2504.07369, 2025)."], "caution": "The crystal's structure or ground state is in some doubt; see the notes after the results.", "structure": {"cell": {"a": 6.083, "c": 7.858}, "sites": [["Cu", "4c", 0.2534, 0.2534, 0.375], ["Fe", "4a", 0, 0.2511, 0], ["Cr", "4b", 0.5, 0.2529, 0], ["O", "8d", 0.0349, 0.2544, 0.7455], ["O", "8d", 0.254, 0.468, 0.0014]], "relaxed_in": "r²SCAN+U (U = 3 eV on Cu, 2.5 eV on Fe and 1 eV on Cr)", "starting_structure": "a calculated one from the Open Quantum Materials Database"}, "values": {"sites": {"Cu": {"Vzz_1e21_V_per_m2": -21.5, "asymmetry": 0.29, "isotope": "63Cu", "quadrupole_coupling_size_MHz": 114, "highest_NQR_line_MHz": 57.9}, "Fe": {"Vzz_1e21_V_per_m2": 2.81, "asymmetry": 0.35}, "Cr": {"Vzz_1e21_V_per_m2": -0.9, "asymmetry": 0.08, "isotope": "53Cr", "quadrupole_coupling_size_MHz": 3.25, "highest_NQR_line_MHz": 1.63}, "O1": {"Vzz_1e21_V_per_m2": 3.13, "asymmetry": 0.71, "isotope": "17O", "quadrupole_coupling_size_MHz": 1.94, "highest_NQR_line_MHz": 0.538}, "O2": {"Vzz_1e21_V_per_m2": 3.63, "asymmetry": 0.4, "isotope": "17O", "quadrupole_coupling_size_MHz": 2.25, "highest_NQR_line_MHz": 0.655}}}, "ground_state": {"method": "r²SCAN+U", "program": "dft", "energy_above_hull_meV_per_atom": 49, "magnetic_order": "ferrimagnetic", "kind_of_order_is_decided_in_this_method": false}, "notes_on_the_results": {"notes": ["By Löwdin's projections, Cu's d orbitals hold 9.29 electrons, and dxy + dx²−y² − (dxz + dyz)/2 − dz² is −0.64, with z along the axis of Vzz. These counts move charge from anions to cations, so they compare only between sites with like neighbours, and to about 0.03 electron. A positive imbalance makes Vzz more positive, but uneven p orbitals, which aren't counted, often outweigh it.", "The gradients are those of the magnetic state, whose order, uneven filling of the orbitals or slight distortion can give a site a gradient or an asymmetry that the structure's symmetry forbids. Where it makes a site's atoms differ, the largest is given. Vzz runs from +2.65 to +2.81 at Fe, from −0.90 to +0.64 at Cr, from +2.54 to +3.13 at O1 and from +3.12 to +3.63 at O2. An NQR line leaves out the hyperfine field of that order, which would split it.", "The remaining notes are on the crystal's structure and ground state.", "The magnetic order is undecided, since the lowest states are too close to rank with confidence.", "In its magnetic order, a distortion strains the crystal by up to 0.4% and shifts atoms by up to 0.05 Å, which is averaged out in the structure that is given.", "The electrons with a U may settle in several states, and this is the lowest that a search found in this cell."]}, "run_times": {"this_property": ["r²SCAN+U single point with electric field gradients (28 atoms, 120 k-points, spin-polarised): 2.0 min on 16 vCPUs (AMD EPYC).", "r²SCAN+U single point (28 atoms, 120 k-points, spin-polarised): 2.0 min on 16 vCPUs (AMD EPYC).", "Together these used 64 vCPU-minutes."]}}